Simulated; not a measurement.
{"formula": "C12H8Br2FeN4", "space_group": "Pnnm", "property": "effective masses", "method": {"name": "r²SCAN+rVV10 without spin–orbit coupling or phonons, as the bare bands' conductivity masses, averaged over each edge's carriers at 300 K", "program": "The DFT code and BoltzTraP2 26.3.1", "known_error": "We have no test on magnets or on bands as narrow as its electrons' and holes', whose masses depend strongly on the functional, and whose real carriers often hop as small polarons."}, "notes": ["A carrier's mass is the harmonic mean over directions.", "The distance to the next band is the least at one k-point, among the states within 0.1 eV of the edge.", "Spin–orbit coupling splits a degenerate valence top, and can make the holes' density-of-states mass lighter.", "The moments are held in their order, which a real crystal may have lost at 300 K. Another order, even of nearly the same energy, can halve or double a heavy mass.", "Values are capped at 50 mₑ. A heavier mass is only rough, and the interpolation's noise can make it far too light.", "The remaining notes are on the crystal's structure and ground state.", "Without a U, the gap in r²SCAN+rVV10 of a compound with moments on an open d shell can be several times too narrow.", "r²SCAN+rVV10 can choose the wrong magnetic order, or give one to a crystal that really has none."], "caution": "Some of these results are doubtful; see the notes after them.", "values": {"electron_mass_mₑ": 8.6, "electron_masses_by_direction_mₑ": {"along c": 3.0, "along a": "over 50", "along b": "over 50"}, "electron_density_of_states_mass_mₑ": 8.4, "effective_density_of_conduction_states_at_300_K_per_cm3": 6.1e+20, "distance_to_the_next_conduction_band_of_its_spin_eV": 0.0, "hole_mass_mₑ": "over 50", "hole_masses_by_direction_mₑ": {"along a": "over 50", "along c": "over 50", "along b": "over 50"}, "hole_density_of_states_mass_mₑ": 17, "effective_density_of_valence_states_at_300_K_per_cm3": 1.7e+21, "distance_to_the_next_valence_band_of_its_spin_eV": 0.0}, "structure": {"cell": {"a": 6.915, "b": 26.867, "c": 3.685}, "sites": [["Fe", "2a", 0, 0, 0], ["C", "4g", -0.0527, 0.2004, 0], ["C", "4g", 0.0142, 0.1125, 0], ["C", "4g", 0.0854, 0.1611, 0], ["C", "4g", 0.2853, 0.1689, 0], ["C", "4g", 0.3211, 0.0801, 0], ["C", "4g", 0.4027, 0.1272, 0], ["N", "4g", 0.1747, 0.7702, 0], ["N", "4g", 0.1289, 0.0726, 0], ["H", "4g", 0.1397, 0.8945, 0], ["H", "4g", 0.3438, 0.2062, 0], ["H", "4g", 0.4108, 0.047, 0], ["H", "4g", 0.4416, 0.869, 0], ["Br", "4g", 0.2561, 0.4711, 0]], "relaxed_in": "r²SCAN+rVV10", "starting_structure": "a measured one from the Crystallography Open Database"}, "ground_state": {"method": "r²SCAN+rVV10", "program": "dft", "energy_above_hull_meV_per_atom": 290, "magnetic_order": "antiferromagnetic"}, "notes_on_the_results": {"notes": ["Electrons: 2.96 mₑ along c, 110 along a and 630 along b, with a harmonic mean of 8.61. Their density-of-states mass, with all bands and valleys, is 8.36 mₑ. Two bands of one spin meet at the edge.", "Holes: 61 mₑ along a, 250 along c and 8100 along b, with a harmonic mean of 150. Their density-of-states mass, with all bands and valleys, is 16.8 mₑ. Two bands of one spin meet at the edge.", "The gap of these bands, 1.09 eV, is well under HSE06's, 2.57, but HSE06 can overstate the gaps of such compounds, so either may be the nearer.", "The magnetic cell is twice as large as the crystal's primitive cell. That folds the bands, so the next band can be the same one, brought from another wavevector.", "The remaining notes are on the crystal's structure and ground state.", "The crystal's relaxation moved far from the starting structure.", "Its volume ends 7% smaller than in the measured structure from which it began. The calculation leaves out thermal and zero-point expansion."]}, "run_times": {"this_property": ["r²SCAN+rVV10 single point with band energies, 5 runs (108 atoms, 30 k-points, spin-polarised): from 53 s (bands at 1 k-point) to 14 min (bands at 320 k-points) on 16 vCPUs (AMD EPYC), summing to 31 min.", "BoltzTraP2, band interpolation and Boltzmann transport (108 atoms, 24 bands, 140 irreducible k-points): 6 s on 4 vCPUs (AMD EPYC).", "Together these used 8.2 vCPU-hours."]}}